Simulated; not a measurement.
{"formula": "Ag2SO4", "space_group": "Fddd", "property": "point defect", "of": {"defect": "Ag vacancy"}, "method": {"name": "HSE06 supercell at one k-point, with the atoms held where r²SCAN left them after a search in PBEsol, and corrected for its size", "program": "VASP 6.6.1, with our DFT code for the band gap and the permittivities, and pydefect 0.10.1 for the correction", "known_error": "This sort of defect wasn't checked systematically, but donors' levels deeper than 0.1 eV were 0.3 eV from measured ones on average, and anion vacancies' 0.5 eV; it binds localised holes less deeply than our study in r²SCAN, by up to 2 eV in the widest gaps."}, "notes": ["Charges from +1 to −1 were calculated, in a supercell of 56 atoms whose images lie 10.0 Å apart. There, at one mean-value k-point, away from Γ, VASP relaxed seven defect structures with PBEsol, and then, with r²SCAN, the best at each charge that the defect held. A relaxation stops, often at its first step in the second functional, once it is predicted to gain under 4 meV more in the first or 8 meV in the second, and that gain is counted. One that runs out of steps may have up to 50 meV left. The size correction (after Kumagai and Oba) uses a static permittivity of 6.1 to 15.6 by axis.", "The remaining notes are on the crystal's structure and ground state.", "r²SCAN puts Cu's and Ag's filled d levels too high, so such a compound's gap is typically 0.8 to 1.5 eV too narrow, and can close."], "caution": "Some of these results are doubtful; see the notes after them.", "structure": {"origin_choice": 2, "cell": {"a": 5.573, "b": 10.963, "c": 12.541}, "sites": [["Ag", "16f", 0.125, 0.4263, 0.125], ["S", "8a", 0.125, 0.125, 0.125], ["O", "32h", 0.0267, 0.2955, 0.4436]], "relaxed_in": "r²SCAN", "starting_structure": "a measured one from the Crystallography Open Database"}, "values": {"host_band_gap_eV": 3.01, "stable_charges": [0, -1], "further_charges_may_be_stable": true, "transition_levels": [{"charges": "0/-1", "above_valence_band_eV": null, "below_conduction_band_eV": null}]}, "ground_state": {"method": "r²SCAN", "program": "our DFT code", "energy_above_hull_meV_per_atom": 0, "magnetic_order": "none"}, "notes_on_the_results": {"notes": ["VASP then ran HSE06 on two of the defect's structures and on the perfect cell, with the atoms held. Those are the states that were stable in r²SCAN or might become so, and the hybrid hasn't tested any other charge. The valence-band top is the perfect cell's highest level, moved by r²SCAN's step from its k-point to the true top, and the gap of 3.0 eV is HSE06's by our DFT code.", "As the Fermi level rises through the gap, the defect's charge goes from 0 to −1. (0/−1) isn't settled: at a charge of 0, the study in r²SCAN, with self-interaction taken out, traps its hole, and the hybrid binds it less than that study does, and by under 0.6 eV if at all, on a structure from that study. It isn't known whether the defect can turn positive.", "Counting from the valence-band top, the study from r²SCAN's energies, in the same gap, has (0/−1) at 1.12 eV. That study's energy at a charge of 0 isn't plain r²SCAN's, whose self-interaction tends to spread a carrier. The trapped hole's energy is taken from its orbital, as calculated in the same structure without that carrier.", "At a charge of −1, its 6 nearest O (at first 2.36 to 2.71 Å away) move about 0.1 Å outwards.", "With self-interaction taken out, the study in r²SCAN traps a hole 1.12 eV from the valence-band top, at a charge of 0. Methods can differ by half an eV or more on such a carrier, even on one structure.", "These further numbers aren't settled. A state at a charge of 0 isn't counted, since a carrier is bound less than in r²SCAN with its self-interaction taken out. If it is counted, then by HSE06's own states, at 0 and −1, (0/−1) lies 0.32 eV above the valence-band top.", "No starting structure put a second hole into the first one's distortion, so a state with two may lie lower than any here, which would deepen its level or add one.", "HSE06 often makes so wide a gap too narrow, by a few tenths of an eV or, in the widest, by over 2 eV, so levels may lie further from one edge or both than is given, and one just inside the true gap may be missed.", "The remaining notes are on the crystal's structure and ground state.", "Its cell's b ends 7% longer than in the measured structure from which it began, which is beyond the usual error."]}, "run_times": {"this_property": ["Our DFT code, r²SCAN single point (14 atoms, 4×4×4 k-mesh): 10 s on 4 vCPUs (AMD EPYC).", "Our DFT code, HSE06 single point with band energies (14 atoms, 4×4×4 k-mesh, bands at 1 k-point): 40 s on 16 vCPUs (AMD EPYC).", "Our DFT code, r²SCAN single point with band energies (14 atoms, 162 k-points, bands at 4 k-points): 15 s on 4 vCPUs (AMD EPYC).", "Our DFT code, r²SCAN DFPT Γ-point phonons, permittivity and Born charges with their ground state (14 atoms, 96 k-points, further k-points of its own for the field's response): 38 s on 16 vCPUs (AMD EPYC).", "pydefect, finite-size charge corrections, 16 runs: 2 to 3 s each on 4 vCPUs, summing to 41 s.", "Its runs, timed or not, include those on the perfect crystal, and the semilocal search for the defect's structures."]}}